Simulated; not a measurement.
{"formula": "C20H13ClN2O3S", "space_group": "P-1", "property": "electric field gradients and quadrupole couplings", "method": {"name": "r²SCAN+rVV10", "program": "dft", "known_error": "In our tests on 74 crystals, 83 quadrupole couplings of various elements lay typically 10% from the measured ones, and within 25% four times in five, though small ones can be far off."}, "notes": ["The gradients are for atoms at rest. Vzz is the tensor's principal value of largest size. A coupling is the size of eQVzz/h, for the isotope's tabulated quadrupole moment Q (Stone, IAEA, INDC(NDS)-0833, 2021). A site's number counts its element's sites in the structure's order.", "Our tests had no ²H, and no ¹⁴N in a molecule. Where water or a CH₃, NH₃ or NH₄ group turns, a measured coupling is an average, and can be far smaller.", "The remaining notes are on the crystal's structure and ground state.", "In a crystal of molecules, the gap in r²SCAN+rVV10 was typically 35 to 45% narrower than by G₀W₀ in our tests."], "structure": {"cell": {"a": 7.729, "b": 9.385, "c": 12.206, "alpha": 92.66, "beta": 94.49, "gamma": 108.2}, "sites": [["C", "2i", -0.0108, 0.0749, 0.2204], ["C", "2i", 0.03, 0.2675, 0.722], ["C", "2i", 0.0338, 0.8656, 0.8794], ["C", "2i", 0.0169, 0.8507, 0.3724], ["C", "2i", 0.0557, 0.5551, 0.1616], ["C", "2i", 0.1029, 0.6737, 0.2423], ["C", "2i", 0.1066, 0.1717, 0.0522], ["C", "2i", 0.125, 0.5052, 0.8847], ["C", "2i", 0.1545, 0.0521, 0.2534], ["C", "2i", 0.2093, 0.3266, 0.7704], ["C", "2i", 0.2204, 0.5756, 0.5652], ["C", "2i", 0.2573, 0.4457, 0.851], ["C", "2i", 0.2712, 0.149, 0.0854], ["C", "2i", 0.2686, 0.6864, 0.6509], ["C", "2i", 0.298, 0.0887, 0.1858], ["C", "2i", 0.2928, 0.0502, 0.4428], ["C", "2i", 0.3351, 0.5872, 0.4817], ["C", "2i", 0.4332, 0.8036, 0.6553], ["C", "2i", 0.4542, 0.184, 0.4307], ["C", "2i", 0.4937, 0.7078, 0.481], ["H", "2i", 0.0602, 0.8077, 0.4478], ["H", "2i", 0.1022, 0.1159, 0.6109], ["H", "2i", 0.1198, 0.9526, 0.7258], ["H", "2i", 0.0889, 0.2158, 0.9732], ["H", "2i", 0.0978, 0.4804, 0.564], ["H", "2i", 0.1639, 0.8498, 0.9045], ["H", "2i", 0.1589, 0.5076, 0.1365], ["H", "2i", 0.1623, 0.5987, 0.9467], ["H", "2i", 0.1802, 0.6799, 0.7161], ["H", "2i", 0.2437, 0.7214, 0.2782], ["H", "2i", 0.3127, 0.2794, 0.7451], ["H", "2i", 0.398, 0.4923, 0.8867], ["H", "2i", 0.4231, 0.2826, 0.5871], ["O", "2i", 0.1522, 0.359, 0.3985], ["O", "2i", 0.2736, 0.0018, 0.5345], ["O", "2i", 0.384, 0.485, 0.3157], ["N", "2i", 0.1704, 0.9842, 0.3538], ["N", "2i", 0.2871, 0.4691, 0.3921], ["S", "2i", 0.4914, 0.9371, 0.7699], ["Cl", "2i", 0.443, 0.1914, -0.0028]], "relaxed_in": "r²SCAN+rVV10", "starting_structure": "a measured one from the Crystallography Open Database"}, "values": {"sites": {"C1": {"Vzz_1e21_V_per_m2": 2.57, "asymmetry": 0.26}, "C2": {"Vzz_1e21_V_per_m2": 2.66, "asymmetry": 0.46}, "C3": {"Vzz_1e21_V_per_m2": 3.08, "asymmetry": 0.04}, "C4": {"Vzz_1e21_V_per_m2": 3.52, "asymmetry": 0.38}, "C5": {"Vzz_1e21_V_per_m2": 3.13, "asymmetry": 0.08}, "C6": {"Vzz_1e21_V_per_m2": 2.8, "asymmetry": 0.16}, "C7": {"Vzz_1e21_V_per_m2": 2.48, "asymmetry": 0.35}, "C8": {"Vzz_1e21_V_per_m2": 2.93, "asymmetry": 0.13}, "C9": {"Vzz_1e21_V_per_m2": -2.54, "asymmetry": 0.24}, "C10": {"Vzz_1e21_V_per_m2": 2.79, "asymmetry": 0.22}, "C11": {"Vzz_1e21_V_per_m2": 3.36, "asymmetry": 0.23}, "C12": {"Vzz_1e21_V_per_m2": 3.09, "asymmetry": 0.1}, "C13": {"Vzz_1e21_V_per_m2": -3.25, "asymmetry": 0.78}, "C14": {"Vzz_1e21_V_per_m2": 3.01, "asymmetry": 0.21}, "C15": {"Vzz_1e21_V_per_m2": -1.74, "asymmetry": 0.46}, "C16": {"Vzz_1e21_V_per_m2": 3.03, "asymmetry": 0.56}, "C17": {"Vzz_1e21_V_per_m2": -2.93, "asymmetry": 0.71}, "C18": {"Vzz_1e21_V_per_m2": -2.66, "asymmetry": 0.63}, "C19": {"Vzz_1e21_V_per_m2": 1.96, "asymmetry": 0.43}, "C20": {"Vzz_1e21_V_per_m2": 3.23, "asymmetry": 0.17}, "H1": {"Vzz_1e21_V_per_m2": 2.65, "asymmetry": 0.05, "isotope": "2H", "quadrupole_coupling_size_MHz": 0.183, "highest_NQR_line_MHz": 0.14}, "H2": {"Vzz_1e21_V_per_m2": 2.6, "asymmetry": 0.06, "isotope": "2H", "quadrupole_coupling_size_MHz": 0.18, "highest_NQR_line_MHz": 0.137}, "H3": {"Vzz_1e21_V_per_m2": 2.84, "asymmetry": 0.08, "isotope": "2H", "quadrupole_coupling_size_MHz": 0.196, "highest_NQR_line_MHz": 0.151}, "H4": {"Vzz_1e21_V_per_m2": 2.85, "asymmetry": 0.07, "isotope": "2H", "quadrupole_coupling_size_MHz": 0.197, "highest_NQR_line_MHz": 0.151}, "H5": {"Vzz_1e21_V_per_m2": 2.91, "asymmetry": 0.03, "isotope": "2H", "quadrupole_coupling_size_MHz": 0.201, "highest_NQR_line_MHz": 0.152}, "H6": {"Vzz_1e21_V_per_m2": 2.84, "asymmetry": 0.06, "isotope": "2H", "quadrupole_coupling_size_MHz": 0.196, "highest_NQR_line_MHz": 0.15}, "H7": {"Vzz_1e21_V_per_m2": 2.86, "asymmetry": 0.06, "isotope": "2H", "quadrupole_coupling_size_MHz": 0.198, "highest_NQR_line_MHz": 0.151}, "H8": {"Vzz_1e21_V_per_m2": 2.91, "asymmetry": 0.05, "isotope": "2H", "quadrupole_coupling_size_MHz": 0.201, "highest_NQR_line_MHz": 0.153}, "H9": {"Vzz_1e21_V_per_m2": 2.85, "asymmetry": 0.07, "isotope": "2H", "quadrupole_coupling_size_MHz": 0.197, "highest_NQR_line_MHz": 0.151}, "H10": {"Vzz_1e21_V_per_m2": 2.84, "asymmetry": 0.06, "isotope": "2H", "quadrupole_coupling_size_MHz": 0.196, "highest_NQR_line_MHz": 0.15}, "H11": {"Vzz_1e21_V_per_m2": 2.89, "asymmetry": 0.07, "isotope": "2H", "quadrupole_coupling_size_MHz": 0.2, "highest_NQR_line_MHz": 0.153}, "H12": {"Vzz_1e21_V_per_m2": 2.89, "asymmetry": 0.06, "isotope": "2H", "quadrupole_coupling_size_MHz": 0.2, "highest_NQR_line_MHz": 0.153}, "H13": {"Vzz_1e21_V_per_m2": 2.9, "asymmetry": 0.04, "isotope": "2H", "quadrupole_coupling_size_MHz": 0.2, "highest_NQR_line_MHz": 0.152}, "O1": {"Vzz_1e21_V_per_m2": -22.3, "asymmetry": 0.66, "isotope": "17O", "quadrupole_coupling_size_MHz": 13.8, "highest_NQR_line_MHz": 3.87}, "O2": {"Vzz_1e21_V_per_m2": -14.9, "asymmetry": 0.23, "isotope": "17O", "quadrupole_coupling_size_MHz": 9.2, "highest_NQR_line_MHz": 2.73}, "O3": {"Vzz_1e21_V_per_m2": -22.4, "asymmetry": 0.65, "isotope": "17O", "quadrupole_coupling_size_MHz": 13.8, "highest_NQR_line_MHz": 3.88}, "N1": {"Vzz_1e21_V_per_m2": -8.8, "asymmetry": 0.08, "isotope": "14N", "quadrupole_coupling_size_MHz": 4.35, "highest_NQR_line_MHz": 3.35}, "N2": {"Vzz_1e21_V_per_m2": -2.26, "asymmetry": 0.1, "isotope": "14N", "quadrupole_coupling_size_MHz": 1.12, "highest_NQR_line_MHz": 0.867}, "S": {"Vzz_1e21_V_per_m2": -27.3, "asymmetry": 0.61, "isotope": "33S", "quadrupole_coupling_size_MHz": 45.9, "highest_NQR_line_MHz": 24.3}, "Cl": {"Vzz_1e21_V_per_m2": 35.8, "asymmetry": 0.15, "Vzz_axis": "towards a neighbouring C", "isotope": "35Cl", "quadrupole_coupling_size_MHz": 70.7, "highest_NQR_line_MHz": 35.5}}}, "ground_state": {"method": "r²SCAN+rVV10", "program": "dft", "energy_above_hull_meV_per_atom": 346, "magnetic_order": "none"}, "notes_on_the_results": {"notes": ["By Löwdin's projections, Cl's p orbital along the axis of Vzz holds 1.27 electrons, and the two across it 1.93 each on average. These counts move charge from anions to cations, so they compare only between sites with like neighbours, and to about 0.03 electron. In our tests such counts followed large changes of a gradient, but not always those of about 10%.", "The remaining notes are on the crystal's structure and ground state.", "Its volume ends 6% smaller than in the measured structure from which it began. The calculation leaves out thermal and zero-point expansion."]}, "run_times": {"this_property": ["r²SCAN+rVV10 single point with electric field gradients (80 atoms, 60 k-points): 64 s on 16 vCPUs (Intel Xeon).", "r²SCAN+rVV10 single point (80 atoms, 60 k-points): 1.8 min on 16 vCPUs (Intel Xeon).", "Together these used 46 vCPU-minutes."]}}